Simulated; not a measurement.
{"formula": "Pt4Zn5Ga2", "space_group": "P2/m", "property": "plasma frequency and Fermi velocity", "method": {"name": "r²SCAN", "program": "The DFT code and BoltzTraP2 26.3.1", "known_error": "In our tests on 28 metals, its plasma frequencies missed the measured ones by 13% in the median and were mostly too high, most of all in the magnets Fe and FeSn, at 1.7 and 2.6 times the measured."}, "notes": ["BoltzTraP2 interpolated the bands from 2300 irreducible k-points. The sums over the Fermi surface are at 300 K, without spin–orbit coupling. The plasma frequency is Drude's, unscreened. All electrons are taken to have one mean free path λ, which isn't calculated. Correlations that make electrons heavier are left out."], "caution": "The crystal's structure or ground state is in some doubt; see the notes after the results.", "structure": {"cell": {"a": 8.251, "b": 2.749, "c": 8.438, "beta": 112.65}, "sites": [["Pt", "2m", 0.1797, 0, 0.6476], ["Pt", "2m", 0.2716, 0, 0.1904], ["Zn", "1b", 0, 0.5, 0], ["Zn", "2n", 0.1033, 0.5, 0.3557], ["Zn", "2n", 0.2895, 0.5, 0.9313], ["Ga", "2n", 0.4495, 0.5, 0.6725]], "relaxed_in": "r²SCAN", "starting_structure": "a calculated one from the Alexandria database"}, "values": {"plasma_frequency_eV": 5.67, "rms_fermi_velocity_1e5_m_per_s": 8.88, "resistivity_times_mean_free_path_1e-16_ohm_m2": 14.2, "lowest_plasma_frequency_eV": 5.45, "highest_plasma_frequency_eV": 5.87, "resistivity_times_mean_free_path_along_best_axis_1e-16_ohm_m2": 12.6, "resistivity_times_mean_free_path_along_worst_axis_1e-16_ohm_m2": 15.6}, "ground_state": {"method": "r²SCAN", "program": "dft", "energy_above_hull_meV_per_atom": 91, "magnetic_order": "none"}, "notes_on_the_results": {"notes": ["The plasma frequency is 5.87 eV along b, 5.68 at 5° from a and 5.45 at 5° from the normal to the ab plane, with a root mean square of 5.67. On their own k-mesh, these sums have 0.25 states per eV and atom at the Fermi level.", "The resistivity times λ is 12.6 × 10⁻¹⁶ Ω m² along b, 14.7 along a and 15.6 normal to the ab plane, with a harmonic mean of 14.2.", "The remaining notes are on the crystal's structure and ground state.", "Started from a learned potential's guess instead, DFT relaxes the crystal into another form, with space group P2/m and 15.17 Å³ per atom, which is 6 meV per atom lower, and which the energy above the hull doesn't count."]}, "run_times": {"this_property": ["r²SCAN single point with band energies, 8 runs (11 atoms, 240 k-points): from 7 s (bands at 120 k-points) to 34 s (bands at 874 k-points) on 16 vCPUs, summing to 2.5 min.", "BoltzTraP2, band interpolation and Boltzmann transport, 4 runs (11 atoms): from 11 s (7 bands, 120 irreducible k-points) to 30 s (8 bands, 2,300 irreducible k-points) on 4 vCPUs (AMD EPYC), summing to 64 s.", "Together these used 45 vCPU-minutes."]}}